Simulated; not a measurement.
{"formula": "YPtSb", "space_group": "F-43m", "property": "refractive index and optical absorption", "method": {"name": "r²SCAN by independent particles, moved to HSE06's gap, without excitons, local fields, phonons or spin–orbit coupling", "program": "dft", "known_error": "In our tests on 54 crystals with direct gaps over 1.2 eV, it missed the refractive index measured below the gap by 3% on average, while Abbe numbers were about a quarter too high, and absorption near the edge was often only half the measured."}, "notes": ["The onsets share the error of HSE06's gap. In our tests on nine compounds of Pd, Pt or Ir without moments, none an oxide, fluoride or chloride, HSE06 missed the measured gap by 0.3 eV on average, either way.", "The remaining notes are on the crystal's structure and ground state.", "The ground state's two gaps alone don't show whether spin–orbit coupling has inverted the bands.", "With spin–orbit coupling a gap in r²SCAN is usually too narrow, unless the bands are inverted, so it needn't be nearer the real one than the gap without."], "caution": "Some of these results are doubtful; see the notes after them.", "values": {"refractive_index_at_long_wavelengths": 4.0, "electronic_permittivity": 16.0, "refractive_index_at_589_nm": 4.79, "abbe_number": null, "onset_of_direct_absorption_at_1_per_μm_eV": 0.85, "onset_above_band_gap_eV": 0.06, "onset_of_direct_absorption_at_10_per_μm_eV": 1.55, "direct_absorption_at_589_nm_per_μm": 27, "efficiency_of_an_ideal_solar_cell_0.5_μm_thick_by_direct_absorption_percent": 24.5}, "structure": {"cell": {"a": 6.585}, "sites": [["Y", "4a", 0, 0, 0], ["Pt", "4c", 0.25, 0.25, 0.25], ["Sb", "4b", 0.5, 0.5, 0.5]], "relaxed_in": "r²SCAN", "starting_structure": "a measured one from the Crystallography Open Database"}, "ground_state": {"method": "r²SCAN", "program": "dft", "energy_above_hull_meV_per_atom": 0, "magnetic_order": "none"}, "notes_on_the_results": {"notes": ["Every transition is moved up by 0.33 eV, which makes the least direct gap 0.79 eV, as in HSE06. That is also its band gap.", "The transition across r²SCAN's least direct gap, at Γ, is allowed: its Kane energy 2|p|²/m is 9.1 eV, as a mean over polarisations. That is summed over the 3 transitions within about 0.03 eV of the lowest.", "Up to 8 eV, the mean ε₂, smoothed, has peaks of 23 at 3.0 eV, 13 at 4.8 eV and 12 at 6.6 eV.", "Light of 589 nm lies above the direct gap, so the index there is the real part of a complex one, which we haven't tested and which can change fast with the wavelength. The index rises by 0.0276 from 656 to 486 nm, for an Abbe number of 137.0, which doesn't count, since the crystal absorbs at or near those wavelengths.", "Sunlight (AM1.5G) offers 55.0 mA/cm² above the band gap of 0.79 eV, of which a film 500 nm thick on a mirror, with no reflection at its front, absorbs 52.4. With only the radiative loss of a perfect absorber with that gap, a film's efficiency would be 24.5%.", "Spin–orbit coupling, which is left out, narrows the least direct gap by 0.22 eV, and may move the onsets by as much.", "The remaining notes are on the crystal's structure and ground state.", "Without spin–orbit coupling, a narrow gap in r²SCAN of a compound of Sb, Te, Hg or Tl can be too wide as well as too narrow."]}, "run_times": {"this_property": ["HSE06 single point (3 atoms, 6×6×6 k-mesh): 6 s on 16 vCPUs (AMD EPYC).", "r²SCAN single point with independent-particle optics, 2 runs (3 atoms, 432 k-points): 8 s (1 k-point for the optics, 15 empty bands) and 24 s (24 empty bands) on 4 vCPUs (Intel Xeon).", "Together these used 3.7 vCPU-minutes."]}}